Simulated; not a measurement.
{"formula": "C8H4CaO4", "space_group": "P2_1/c", "property": "refractive index and optical absorption", "method": {"name": "r²SCAN+rVV10 by independent particles, moved to HSE06's gap, without excitons, local fields, phonons or spin–orbit coupling", "program": "dft", "known_error": "In our tests on 54 crystals with direct gaps over 1.2 eV, it missed the refractive index measured below the gap by 3% on average, while Abbe numbers were about a quarter too high, and absorption near the edge was often only half the measured."}, "notes": ["Local fields would lower the index and the absorption most for light polarised perpendicular to its layers. In our tests on four layered semiconductors, that index less the one within the layers was 0.2 to 0.6 too high, so a large birefringence may be half the real one, and a small one many times too small or of the wrong sign.", "Coordinates of k are in the reciprocal axes of the conventional cell.", "The remaining notes are on the crystal's structure and ground state.", "The gap in r²SCAN+rVV10 is typically 20 to 30% too narrow, by our tests."], "values": {"refractive_index_at_long_wavelengths": 1.69, "electronic_permittivity": 2.86, "refractive_index_at_589_nm": 1.73, "refractive_index_at_589_nm_by_polarisation": {"nearly perpendicular to the ab plane": 1.64, "along b": 1.72, "at 7° from a": 1.82}, "birefringence_at_long_wavelengths": 0.162, "birefringence_at_589_nm": 0.184, "abbe_number": 27, "onset_of_direct_absorption_at_1_per_μm_eV": 5.19, "onset_above_band_gap_eV": 0.03, "onset_of_direct_absorption_at_10_per_μm_eV": 5.22, "direct_absorption_at_589_nm_per_μm": 0, "efficiency_of_an_ideal_solar_cell_0.5_μm_thick_by_direct_absorption_percent": 0.0}, "structure": {"cell": {"a": 13.388, "b": 6.575, "c": 9.538, "beta": 109.14}, "sites": [["Ca", "4e", 0.0153, 0.0373, 0.3177], ["H", "4e", 0.2807, 0.7137, 0.9921], ["H", "4e", 0.3588, 0.106, 0.7229], ["H", "4e", 0.4624, 0.6457, 0.5583], ["H", "4e", 0.5011, 0.1969, 0.1743], ["C", "4e", 0.1133, 0.6308, 0.5368], ["C", "4e", 0.1579, 0.2067, 0.6675], ["C", "4e", 0.2199, 0.532, 0.5785], ["C", "4e", 0.2419, 0.1606, 0.1435], ["C", "4e", 0.2996, 0.6392, 0.5457], ["C", "4e", 0.343, 0.2424, 0.1757], ["C", "4e", 0.4007, 0.5592, 0.5815], ["C", "4e", 0.4225, 0.1321, 0.1468], ["O", "4e", 0.0647, 0.6384, 0.6296], ["O", "4e", 0.0801, 0.7094, 0.409], ["O", "4e", 0.116, 0.0745, 0.57], ["O", "4e", 0.1332, 0.2244, 0.7834]], "relaxed_in": "r²SCAN+rVV10", "starting_structure": "a measured one from the Crystallography Open Database"}, "ground_state": {"method": "r²SCAN+rVV10", "program": "dft", "energy_above_hull_meV_per_atom": 173, "magnetic_order": "none"}, "notes_on_the_results": {"notes": ["Every transition is moved up by 0.96 eV, which makes the least direct gap 5.19 eV, as in HSE06. The band gap in HSE06 is 5.16 eV, and without phonons nothing is absorbed between the two.", "The transition across r²SCAN+rVV10's least direct gap, at a point near k = (0, 0.33, 0), is weak: its Kane energy 2|p|²/m is 0.42 eV, as a mean over polarisations. That is summed over the 2 transitions within about 0.03 eV of the lowest. The first transition at that point whose mean Kane energy is 1 eV or more lies 0.16 eV higher. But absorption is strong just above that gap, so the transition across the least direct gap doesn't describe the edge.", "The polarisations' onsets lie close together: their spread, from where one reaches 1 per μm to where all do, is 0.06 eV.", "Up to 12 eV, the mean ε₂, smoothed by 0.1 eV, has 6 peaks, of which the lowest in energy and the most prominent are 4.2 at 5.5 eV, 4.5 at 6.1 eV, 2.0 at 6.7 eV and 2.1 at 10.8 eV.", "The onsets share the error of HSE06's gap. In our tests on crystals other than halides to which it gave 4 to 6 eV, HSE06 missed 14 measured band gaps by 0.4 eV on average, nearly always too narrow, and 28 edges of absorption by as much, either way."]}, "run_times": {"this_property": ["HSE06 single point with band energies (68 atoms, 9 k-points, bands at 9 k-points): 45 s on 32 vCPUs (AMD EPYC).", "r²SCAN+rVV10 single point with independent-particle optics (68 atoms, 24 k-points, 12-point k-mesh for the optics, 340 bands, k·p interpolation between the k-points): 53 s on 16 vCPUs (AMD EPYC).", "r²SCAN+rVV10 single point with independent-particle optics (68 atoms, 24 k-points, 1 k-point for the optics, 128 empty bands): 46 s on 16 vCPUs (AMD EPYC).", "Together these used 50 vCPU-minutes."]}}